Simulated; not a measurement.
{"formula": "C5H11Cl3GaN", "space_group": "P-1", "property": "band gap", "method": {"name": "HSE06, without phonons or spin–orbit coupling, but for the values that name the coupling", "program": "dft", "known_error": "In our tests on crystals of molecules or rare-gas atoms, HSE06's gap was 2 to 4.6 eV narrower than our G₀W₀'s and 3.8 narrower than one measured band gap, though 0.3 above one edge of absorption."}, "notes": ["HSE06's band edges were sought on its k-mesh, at points where the ground state's bands lie at or near their edges, and where its own levels pointed to a narrower gap. So a place that symmetry doesn't fix is usually taken from those bands, and is only rough.", "Coordinates of k are in the reciprocal axes of the conventional cell."], "values": {"band_gap_eV": 6.68, "gap_type": "indirect", "valence_top_at": "near k = (−0.34, 0.3, 0.11)", "conduction_bottom_at": "Γ", "least_direct_gap_eV": 6.85, "least_direct_gap_at": "Γ", "band_gap_with_spin_orbit_eV": 6.67}, "structure": {"cell": {"a": 6.586, "b": 8.234, "c": 9.187, "alpha": 83.26, "beta": 82.33, "gamma": 80.23}, "sites": [["N", "2i", 0.1805, 0.39, 0.297], ["H", "2i", 0.0774, 0.6489, 0.7983], ["H", "2i", 0.0749, 0.0763, 0.313], ["H", "2i", 0.1177, 0.3467, 0.3994], ["H", "2i", 0.0819, 0.0731, 0.1208], ["H", "2i", 0.1509, 0.3618, 0.0775], ["H", "2i", 0.3588, 0.8747, 0.7055], ["H", "2i", 0.4167, 0.1083, 0.4189], ["H", "2i", 0.4214, 0.939, 0.2127], ["H", "2i", 0.4638, 0.4011, 0.3737], ["H", "2i", 0.475, 0.3948, 0.1806], ["H", "2i", 0.4499, 0.1106, 0.0829], ["Ga", "2i", 0.0971, 0.6336, 0.2741], ["C", "2i", 0.09, 0.3112, 0.187], ["C", "2i", 0.147, 0.1242, 0.2056], ["C", "2i", 0.3816, 0.0731, 0.1946], ["C", "2i", 0.4112, 0.3422, 0.2883], ["C", "2i", 0.4718, 0.1551, 0.3063], ["Cl", "2i", 0.2065, 0.7289, 0.4556], ["Cl", "2i", 0.2383, 0.315, 0.706], ["Cl", "2i", 0.2466, 0.7127, 0.0602]], "relaxed_in": "r²SCAN+rVV10", "starting_structure": "a measured one from the Crystallography Open Database"}, "ground_state": {"method": "r²SCAN+rVV10", "program": "dft", "energy_above_hull_meV_per_atom": 58, "band_gap_eV": 5.67, "magnetic_order": "none"}, "notes_on_the_results": {"notes": ["The gap with spin–orbit coupling is HSE06's, less the 0.01 eV that the coupling takes from the gap in r²SCAN on this structure."]}, "run_times": {"this_property": ["HSE06 single point with band energies (42 atoms, 12 k-points, bands at 8 k-points): 30 s on 16 vCPUs (AMD EPYC).", "r²SCAN single point, 2 runs (42 atoms): 7 s (24 k-points) and 13 s (84 k-points) on 16 vCPUs (AMD EPYC).", "r²SCAN single point with band energies, 3 runs (42 atoms, 24 k-points): from 10 s (bands at 22 k-points) to 24 s (bands at 107 k-points) on 16 vCPUs (AMD EPYC), summing to 44 s.", "r²SCAN+SOC single point with band energies (42 atoms, 24 k-points, with a search for the band edges over many further k-points): 23 s on 16 vCPUs (AMD EPYC).", "Together these used 31 vCPU-minutes.", "Of these, the runs added for a study of the band edges with spin–orbit coupling (methods run: r²SCAN, r²SCAN+SOC) used 23 vCPU-minutes.", "A calculation may also rest on runs that weren't added for it."]}}